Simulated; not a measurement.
{"formula": "K2USbO6", "space_group": "Fm-3m", "property": "band gap", "method": {"name": "HSE06, without phonons or spin–orbit coupling", "program": "dft", "known_error": "We have no test on such magnets, and in our tests on four magnetic dioxides of actinides HSE06 missed the measured gap by 0.3 eV on average."}, "notes": ["Whether the gap is direct is judged in the zone of the magnetic cell, which is twice as large as the crystal's primitive cell and folds its bands.", "Spin–orbit coupling, which is left out, splits a partly filled f shell, and may change this gap markedly.", "The remaining notes are on the crystal's structure and ground state.", "The ground state's moments on uranium are the spins alone, without the orbital moments that spin–orbit coupling brings. The real moments on uranium, and their order, may be quite different, or they may vanish.", "r²SCAN+U can choose the wrong magnetic order, or give one to a crystal that really has none."], "values": {"band_gap_eV": 3.57, "gap_type": "direct", "least_direct_gap_eV": 3.57, "band_gap_with_spin_orbit_eV": null, "sizes_of_the_largest_moments_within_atomic_spheres_μB": {"U": 0.88}}, "structure": {"cell": {"a": 8.28}, "sites": [["K", "8c", 0.25, 0.25, 0.25], ["U", "4a", 0, 0, 0], ["Sb", "4b", 0.5, 0.5, 0.5], ["O", "24e", 0.2592, 0, 0]], "relaxed_in": "r²SCAN+U (U = 1 eV on uranium)", "starting_structure": "a calculated one from the Alexandria database"}, "ground_state": {"method": "r²SCAN+U", "program": "dft", "energy_above_hull_meV_per_atom": 0, "band_gap_eV": 2.23, "band_gap_with_spin_orbit_eV": 2.1, "magnetic_order": "antiferromagnetic"}, "notes_on_the_results": {"notes": ["HSE06 with spin–orbit coupling isn't set up here for magnets. The change that the coupling makes in r²SCAN+U would leave a gap of 3.44 eV, but what it does to this partly filled shell there needn't hold in HSE06."]}, "run_times": {"this_property": ["HSE06 single point, 2 runs (20 atoms, 32 k-points, spin-polarised): 95 s to 1.7 min each on 16 vCPUs (Intel Xeon).", "PBEsol+U single point, 2 runs (20 atoms, 8 k-points, spin-polarised): 13 to 15 s each on 4 vCPUs (Intel Xeon).", "PBEsol+U search for the lowest filling of the orbitals (20 atoms, 8 k-points, spin-polarised, light settings): 12 s on 4 vCPUs (Intel Xeon).", "Together these used 55 vCPU-minutes."]}}